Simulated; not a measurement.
{"what": "Modifying a surface, as before an etch: added HF, on bare wurtzite ZnO(10-10)", "coverage": "4 HF molecules in the cell, which is 3.0 per nm², or 1/2 for each (1×1) cell of the unreconstructed face", "series": "The coverage changes, through 1, 2, 4, 6, 8 and 12 in the cell.", "method": "Plane-wave PAW DFT in our DFT code, with a smooth cutoff centred on 570 eV, a Γ-centred 2×2 mesh, a dipole correction, and Gaussian smearing of 0.02 eV, extrapolated to zero. Slabs and gases were relaxed in r²SCAN+rVV10. RPBE, rev-vdW-DF2 and HSE06 are single points on the r²SCAN+rVV10 structures and lattice, and of those only rev-vdW-DF2 has dispersion. The cell keeps the untreated lattice, so a modified layer can be strained. Energies have no zero-point, thermal or spin–orbit terms, and none is a barrier. Each slab's energy had a search for lower electronic states, spin-polarised ones included (a lighter one in HSE06). Each gas is the lowest of a few shapes, in each functional's own lowest spin, which needn't be the measured ground state.", "starting_surface": "Zn₆₄O₆₄, over 134.1 Å². The slab was cut from the bulk crystal, with 4 bilayers, of which the lowest 2 are held. Its back is bare and relaxed.", "search": "Basin hopping with short anneals, on the learned potentials PET-MAD-XS and PET-MAD-S (1.6), which have no spin, tried 12,459 structures, with the added atoms on the surface, in its bonds and beneath it. The lowest structures with other added elements were also tried here, first on a learned potential. The surface's own atoms could move, but none was added or lost. A structure didn't count if a molecule had come off (but for a hydride that hydrogen bonds hold), if two like added atoms had bonded, if one lay among the held atoms, or if it stood over 6 Å above the starting top. DFT calculated 16 of them and relaxed 12, with PET-MAD-S choosing the optimiser's steps. The lowest in this cell needn't be the real surface's form, nor one that it can reach.", "known_errors": "This surface's values haven't been checked against measurements. On elemental metals, r²SCAN+rVV10 overbound 14 measured adatoms by a mean 12% of their bonds (0.41 eV), and RPBE erred by 5%. Against nine measured enthalpies of reactions among main-group gases, the bare electronic energies were off by a mean 2% (0.16 eV) in r²SCAN+rVV10, 8% in RPBE, 5% in rev-vdW-DF2 and 2% in HSE06. Against four of tungsten's fluorides, which also lack spin–orbit coupling, r²SCAN+rVV10 overbound by a mean 7% (0.9 eV). Removal energies haven't been checked against measurements, and aren't etch rates. They can jump by several eV between coverages, with how well the hole heals. Of about 1,600 whose remaining atoms another calculation also reached, a fifth were over 10% lower with the rest in its lowest known form. RPBE's removal energies can be far below the others'. In one test each on Si, TiN and HfO₂, relaxing the slabs in RPBE at its own volume raised them by 1, 5 and 19% (up to 0.65 eV), which closed under a fifth of that difference. A second search, twice as hard and from another seed, ended over 0.05 eV a cell above or below the first in 3 of 78 plain overlayers, and in 33 of 76 rebuilt layers. Those 33 differed by a median 3% of the mean reaction energy (0.04 eV), and four by over 10%. On the same structures and one k-point, VASP differed from our DFT code by a mean 0.7% in both 173 reaction energies (0.01 eV) and 100 removal energies (0.03 eV).", "lowest_structure_in_r²SCAN+rVV10": "The added atoms lie on the surface, and break none of its back bonds. Still whole: 0 of the 4 HF.", "reaction_energies_eV (negative is downhill)": [{"reaction": "HF(g) → HF(surface, split or whole)", "mean_from_the_starting_surface": {"r²SCAN+rVV10": -1.73, "RPBE": -1.27, "rev-vdW-DF2": -1.55, "HSE06": -1.57}, "methods_on_its_sign": "they agree", "mean_from_2_to_4_in_the_cell": {"r²SCAN+rVV10": -1.7, "RPBE": -1.24, "rev-vdW-DF2": -1.52, "HSE06": -1.54}}], "taking_off_an_atom": {"about": "The energy to take one atom of the surface into the gas, alone or with ligands from within 5 Å. PET-MAD-S ranked up to 12 unlike atoms that have enough within that reach, mostly with only their own and the nearest others, and DFT relaxed what the easiest of those left behind. That had no further search, so each value is an upper bound on its reaction's energy in this cell. A lone atom was taken from a modified site. Bonds and moves are net changes, since a like atom can drop into the hole. Only these products were tried.", "from_this_surface": [{"leaves_as": "ZnF₂(g)", "its_unpaired_electrons_in_r²SCAN+rVV10": 0, "energy_eV": {"r²SCAN+rVV10": 3.72, "RPBE": 2.16, "rev-vdW-DF2": 3.16, "HSE06": 3.11}, "methods_on_the_sign": "they agree", "bonds_cut": {"Zn–O": 3, "Zn–F": 1}, "net_bonds_gained_by_the_rest": {"Zn–O": 1}, "its_ligands": "It had 1 of its 2 ligands, and took 1 from other atoms.", "atoms_tried": 3, "largest_move_of_the_rest_Å": 0.86}, {"leaves_as": "H₂O(g)", "its_unpaired_electrons_in_r²SCAN+rVV10": 0, "energy_eV": {"r²SCAN+rVV10": 1.77, "RPBE": 1.21, "rev-vdW-DF2": 1.67, "HSE06": 1.63}, "methods_on_the_sign": "they agree", "bonds_cut": {"O–H": 1, "Zn–O": 3}, "net_bonds_gained_by_the_rest": {"Zn–F": 3}, "its_ligands": "It had 1 of its 2 ligands, and took 1 from other atoms.", "atoms_tried": 3, "largest_move_of_the_rest_Å": 2.65}]}, "the_modified_layer": {"about": "All in r²SCAN+rVV10, as means over each group. For the surface's own atoms, two numbers are the values before and after the modification. Bonds are judged by distance. A back bond joins two of the starting surface's atoms, other than H and terminal groups, and counts as broken once it's 25% longer or another atom has gone into it. ICOHP (more negative for a stronger covalent bond, and not a bond energy) and the bond order ICOBI come from our DFT code's own, still provisional projection, and compare only between bonds of the same elements. Bader's charges are left out where their basins are in doubt. Löwdin's depend on the projection, and show only trends.", "added_atoms": [{"atoms": "4 F, bonded to 1 Zn", "height_over_those_Å": 1.41, "Bader_charge_e": -0.76, "Löwdin_charge_e": -0.69, "F–Zn": {"length_Å": 1.862, "ICOHP_eV": -2.09, "ICOBI": 0.25}}, {"atoms": "4 H, bonded to 1 O", "height_over_those_Å": 0.81, "Bader_charge_e": 0.66, "Löwdin_charge_e": 0.41, "H–O": {"length_Å": 1.005, "ICOHP_eV": -8.9, "ICOBI": 0.67}}], "lowest_and_highest_added_atom_over_the_starting_top_Å": [0.82, 1.51], "mean_distance_to_the_nearest_like_added_atom_Å": {"F": 5.2, "H": 5.2}, "the_surface's_atoms": [{"atoms": "4 O, bonded to 1 H of the added atoms", "rise_Å": 0.01, "Bader_charge_e": [-1.24, -1.29], "change_of_Löwdin_charge_e": 0.22, "back_bonds_an_atom": {"before": 3.0, "kept": 3.0}, "kept_back_bonds": {"to": "Zn", "length_Å": [1.885, 1.998], "ICOHP_eV": [-2.56, -1.82], "ICOBI": [0.339, 0.224]}}, {"atoms": "4 Zn, bonded to 1 F of the added atoms", "rise_Å": 0.45, "Bader_charge_e": [1.24, 1.36], "change_of_Löwdin_charge_e": 0.07, "back_bonds_an_atom": {"before": 3.0, "kept": 3.0}, "kept_back_bonds": {"to": "O", "length_Å": [1.888, 1.982], "ICOHP_eV": [-2.41, -1.86], "ICOBI": [0.328, 0.23]}}], "broken_back_bonds_in_the_cell": 0}, "levels_eV": {"about": "The edges are the highest filled and lowest empty levels on the mesh, from the vacuum over the top face. The whole slab's are often states of its untreated back. They are a thin slab's, which may be surface states, and aren't the bulk's ionisation energy or electron affinity.", "edges": {"r²SCAN+rVV10": {"before": {"whole_slab": [-5.91, -4.65]}, "after": {"whole_slab": [-7.06, -5.74]}}, "HSE06": {"before": {"whole_slab": [-6.7, -4.17]}, "after": {"whole_slab": [-7.94, -5.33]}}}, "rise_of_the_vacuum_level_over_the_held_atoms'_potential": {"r²SCAN+rVV10": 1.13, "RPBE": 1.13, "rev-vdW-DF2": 1.08, "HSE06": 1.21}}, "other_structures": {"others_that_r²SCAN+rVV10_relaxed_to_within_0.01_to_0.2_eV_a_cell": 1, "some_with_other_sites_or_bonds (which needn't be the next lowest)": [{"r²SCAN+rVV10_energy_above_this_one_eV_a_cell": 0.37, "added_atoms": "4 H bonded to 1 O; 3 F bonded to 2 Zn; 1 F bonded to 1 Zn. Broken bonds of the surface's own: 0."}, {"r²SCAN+rVV10_energy_above_this_one_eV_a_cell": 0.4, "added_atoms": "4 H bonded to 1 O; 2 F bonded to 3 Zn; 1 F bonded to 1 Zn; 1 F bonded to 2 Zn. Broken bonds of the surface's own: 5. New ones: 2."}]}, "structure": {"about": "Relaxed in r²SCAN+rVV10, in Cartesian Å, and without its 64 deepest atoms.", "cell": [[12.903, 0.0, 0.0], [0.0, 10.392, 0.0], [0.0, 0.0, 29.0]], "added": ["F 4.84 6.49 12.83", "F 4.84 1.29 12.83", "F 11.29 1.29 12.83", "F 11.29 6.49 12.83", "H 4.84 10.26 12.14", "H 4.84 5.06 12.14", "H 11.29 10.26 12.14", "H 11.29 5.06 12.14"], "others": ["Zn 11.29 2.51 11.42", "Zn 4.84 2.51 11.42", "Zn 4.84 7.71 11.42", "Zn 11.29 7.71 11.42", "O 4.84 4.47 11.33", "O 11.29 4.47 11.33", "O 4.84 9.67 11.33", "O 11.29 9.67 11.33", "O 1.61 4.52 11.29", "O 8.06 4.52 11.29", "O 1.61 9.71 11.29", "O 8.06 9.71 11.29", "Zn 1.61 2.69 11.00", "Zn 8.07 2.68 11.00", "Zn 1.61 7.88 11.00", "Zn 8.07 7.88 11.00", "Zn 3.18 5.17 10.43", "Zn 9.63 5.17 10.43", "Zn 3.18 10.37 10.43", "Zn 9.63 10.37 10.43", "Zn 0.05 10.37 10.43", "Zn 0.05 5.17 10.43", "Zn 6.50 5.17 10.43", "Zn 6.50 10.37 10.43", "O 9.71 1.93 10.36", "O 3.25 1.93 10.36", "O 3.25 7.13 10.36", "O 9.71 7.13 10.36", "O 12.88 1.94 10.36", "O 6.42 1.93 10.36", "O 12.88 7.13 10.36", "O 6.42 7.13 10.36", "O 3.23 4.54 8.54", "O 3.23 9.73 8.54", "O 9.69 9.73 8.54", "O 9.69 4.54 8.54", "O 12.89 9.73 8.54", "O 12.89 4.54 8.54", "O 6.44 4.54 8.54", "O 6.44 9.73 8.54", "Zn 3.24 2.57 8.48", "Zn 9.70 2.57 8.48", "Zn 3.24 7.77 8.48", "Zn 9.70 7.77 8.48", "Zn 12.89 2.57 8.48", "Zn 6.44 2.57 8.48", "Zn 12.89 7.77 8.48", "Zn 6.44 7.77 8.48", "Zn 1.61 5.16 7.63", "Zn 8.06 5.16 7.63", "Zn 1.61 10.36 7.63", "Zn 8.06 10.36 7.63", "Zn 4.84 5.17 7.62", "Zn 11.29 5.17 7.62", "Zn 4.84 10.36 7.62", "Zn 11.29 10.36 7.62", "O 1.61 1.94 7.57", "O 8.07 1.94 7.57", "O 1.61 7.14 7.57", "O 8.07 7.14 7.57", "O 4.84 1.94 7.55", "O 11.29 1.94 7.55", "O 4.84 7.13 7.55", "O 11.29 7.13 7.55"]}, "run_times": ["r²SCAN+rVV10 relaxation of the starting surface in our DFT code, with other functionals' single points (128 atoms): 846 s on 16 vCPUs (AMD EPYC).", "r²SCAN+rVV10 relaxations of a gas in our DFT code, with other functionals' single points, 3 runs (2 to 3 atoms): 800 to 1,851 s each on 8 vCPUs (AMD EPYC, Intel Xeon).", "relaxations with the treatment undone, on the learned potential PET-MAD-S (1.6): 25 s on 16 vCPUs (AMD EPYC).", "HSE06 single points in our DFT code, from r²SCAN+rVV10's states, 2 runs (128 to 136 atoms): 46 to 99 s each on one H200.", "basin hopping on the learned potentials PET-MAD-XS and PET-MAD-S (1.6), 2 runs (136 atoms): 1,919 to 2,179 s each on 16 vCPUs (AMD EPYC).", "r²SCAN+rVV10 relaxations of a coverage's candidates in our DFT code, with other functionals' single points (136 atoms): 3,739 s on 16 vCPUs (AMD EPYC).", "relaxations with a learned potential, and not DFT (136 atoms): 1 s on one shared H100.", "r²SCAN+rVV10 relaxations of the surfaces that products leave behind, in our DFT code, with other functionals' single points (133 atoms): 2,178 s on 16 vCPUs (Intel Xeon)."]}